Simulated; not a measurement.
{"formula": "SrMn4P2", "space_group": "Cmmm", "property": "altermagnetism and spin splitting", "method": {"name": "r²SCAN", "program": "dft", "known_error": "Its classing of a given order agreed with a second analysis for all 137 antiferromagnets in our tests, so it is as sure as the calculated order and structure."}, "notes": ["These values belong to the calculated collinear order, which may well not be the real one, and another order would have others.", "In the calculated order, spins are parallel out to 2.60 Å, and opposed in all of the Mn1–Mn2 pairs at 2.69 Å and in all at 2.72 Å. An element's sites are numbered as they come in the structure. The real crystal's pattern can be another.", "The remaining notes are on the crystal's structure and ground state.", "r²SCAN can give a metal moments that are too large, or that the real one lacks, and can choose the wrong order.", "r²SCAN's large moments on Mn made several metals' volumes over 5% too large in our tests."], "structure": {"cell": {"a": 3.774, "b": 16.41, "c": 3.907}, "sites": [["Sr", "2a", 0, 0, 0], ["Mn", "4i", 0, 0.308, 0], ["Mn", "4j", 0, 0.1954, 0.5], ["P", "4j", 0, 0.3933, 0.5]], "relaxed_in": "r²SCAN", "starting_structure": "a calculated one from the Alexandria database"}, "values": {"is_altermagnet": false, "largest_spin_moment_within_a_sphere_μB": 3.5}, "ground_state": {"method": "r²SCAN", "program": "dft", "energy_above_hull_meV_per_atom": 95, "magnetic_order": "antiferromagnetic"}, "notes_on_the_results": {"notes": ["It isn't an altermagnet, since a translation takes one spin's atoms to the other's, which makes the two spins' bands the same at every k-point. None of the orders that were searched is one."]}}